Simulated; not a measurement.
{"formula": "C19H18O2", "space_group": "Cc", "property": "band gap", "method": {"name": "HSE06, without phonons or spin–orbit coupling, but for the values that name the coupling", "program": "dft", "known_error": ""}, "notes": ["HSE06's band edges were sought on its k-mesh, at points where the ground state's bands lie at or near their edges, and where its own levels pointed to a narrower gap. So a place that symmetry doesn't fix is usually taken from those bands, and is only rough.", "Coordinates of k are in the reciprocal axes of the conventional cell."], "values": {"band_gap_eV": 3.89, "gap_type": "indirect", "valence_top_at": "near k = (0, 0.67, 0)", "conduction_bottom_at": "Γ", "least_direct_gap_eV": 3.93, "least_direct_gap_at": "zone-boundary point k = (0.5, 0.5, 0)", "band_gap_with_spin_orbit_eV": 3.89}, "structure": {"cell": {"a": 15.804, "b": 12.438, "c": 7.554, "beta": 111.3}, "sites": [["C", "4a", 0, 0.0537, 0], ["C", "4a", 0.0012, 0.3072, 0.7828], ["C", "4a", 0.0263, 0.4385, 0.0328], ["C", "4a", 0.0513, 0.1986, 0.3023], ["C", "4a", 0.0902, 0.0746, 0.0975], ["C", "4a", 0.0948, 0.3079, 0.8224], ["C", "4a", 0.1158, 0.1483, 0.2494], ["C", "4a", 0.1182, 0.4421, 0.0634], ["C", "4a", 0.1531, 0.3748, 0.9595], ["C", "4a", 0.2736, 0.3721, 0.5068], ["C", "4a", 0.2987, 0.3, 0.6608], ["C", "4a", 0.3388, 0.42, 0.4533], ["C", "4a", 0.3678, 0.125, 0.3644], ["C", "4a", 0.3883, 0.275, 0.7606], ["C", "4a", 0.4129, 0.1984, 0.9271], ["C", "4a", 0.4318, 0.3969, 0.5517], ["C", "4a", 0.443, 0.26, 0.1177], ["C", "4a", 0.4575, 0.3228, 0.7073], ["C", "4a", 0.4669, 0.1279, 0.3932], ["H", "4a", -0.0004, 0.4876, 0.1195], ["H", "4a", 0.0728, 0.2558, 0.4183], ["H", "4a", 0.1219, 0.2532, 0.7442], ["H", "4a", 0.1421, 0.036, 0.0578], ["H", "4a", 0.1622, 0.4961, 0.1695], ["H", "4a", 0.1871, 0.166, 0.324], ["H", "4a", 0.2253, 0.3744, 0.9856], ["H", "4a", 0.2023, 0.3888, 0.4301], ["H", "4a", 0.2471, 0.2614, 0.7012], ["H", "4a", 0.3207, 0.4762, 0.335], ["H", "4a", 0.3235, 0.0735, 0.1025], ["H", "4a", 0.3316, 0.073, 0.824], ["H", "4a", 0.3365, 0.2044, 0.327], ["H", "4a", 0.3597, 0.0998, 0.4958], ["H", "4a", 0.3813, 0.2893, 0.1356], ["H", "4a", 0.4693, 0.1471, 0.926], ["H", "4a", 0.4816, 0.3308, 0.1062], ["H", "4a", 0.4794, 0.5014, 0.3808], ["O", "4a", 0.3183, 0.0485, 0.2222], ["O", "4a", 0.3381, 0.1316, 0.9167]], "relaxed_in": "r²SCAN+rVV10", "starting_structure": "a measured one from the Crystallography Open Database"}, "ground_state": {"method": "r²SCAN+rVV10", "program": "dft", "energy_above_hull_meV_per_atom": 153, "band_gap_eV": 3.22, "magnetic_order": "none"}, "notes_on_the_results": {"notes": ["Spin–orbit coupling doesn't change the gap in r²SCAN on this structure, and so is taken not to change HSE06's.", "The remaining notes are on the crystal's structure and ground state.", "Its volume ends 8% smaller than in the measured structure from which it began. The calculation leaves out thermal and zero-point expansion."]}, "run_times": {"this_property": ["HSE06 single point with band energies (78 atoms, 12 k-points, bands at 4 k-points): 70 s on 32 vCPUs (Intel Xeon).", "r²SCAN single point, 2 runs (78 atoms): 13 s (18 k-points) and 39 s (60 k-points) on 16 vCPUs (Intel Xeon).", "r²SCAN single point with band energies, 2 runs (78 atoms, 18 k-points): 50 s (bands at 30 k-points) and 57 s (bands at 59 k-points) on 16 vCPUs (Intel Xeon).", "r²SCAN+SOC single point with band energies (78 atoms, 18 k-points, with a search for the band edges over many further k-points): 3.5 min on 16 vCPUs (Intel Xeon).", "Together these used 2.3 vCPU-hours.", "Of these, the runs added for a study of the band edges with spin–orbit coupling (methods run: r²SCAN, r²SCAN+SOC) used 98 vCPU-minutes.", "A calculation may also rest on runs that weren't added for it."]}}